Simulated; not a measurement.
{"film": "amorphous In–Zn oxide (In:Zn = 5:1)", "defect": "one H in an oxygen vacancy", "method": "Plane-wave PAW DFT in VASP 6.6.1, with the potentials In_d, Ga_d_GW, Zn, O and H, at 450 eV, in a periodic amorphous cell of about 72 metal atoms, made self-consistent at the one k-point (¼, ¼, ¼). Each run begins with a rough one in PBEsol, which in a charged cell gives a BRMIX warning, as it starts from neutral atoms. Every run is a single point at a structure that r²SCAN relaxed in our DFT code, in a cell that a learned potential had quenched. A defect's structure is a minimum from a search about one site. It needn't be the lowest there, nor its charge the stable one. The cell has one defect for about 100 O, and a uniform background cancels any charge. Its O are matched to the perfect film's by the least movement, which also names any vacant site, and a distance from the defect is from the nearest of that site and its H. r²SCAN and LAK are meta-GGAs, and HSE06 is a screened hybrid. A quadrupole coupling, as NMR sees it, is C_Q = eQV_zz/h, where V_zz is the largest principal value in size of the electric field gradient at the nucleus, with the atoms at rest and no spin. η is that tensor's asymmetry, from 0 to 1, and near 1 the sign of C_Q means little. Q is 2.85783 for ²H, −25.58 for ¹⁷O, 772 for ¹¹⁵In, 107 for ⁷¹Ga and 122 for ⁶⁷Zn, in mb (Pyykkö, Mol. Phys. 116, 1328, 2018), the last good to 8%. The cores are frozen, so their polarisation is left out. The atoms described are any H, any hydroxyl's O, the nearest metal to any H on metal and, where electrons are trapped, the nearby metal or pair of metals whose spheres gain most s electrons in r²SCAN. Beside an H, those must also match the metals that hold the electrons in our DFT code. If that leaves no O or no metal, the most changed one is added, which is that within 4 Å whose 1s level the defect moves most, up or down. In, Ga and Zn count as bonded to O within 2.65, 2.35 and 2.5 Å, and to H within 2.45, 2.2 and 2.25, and H to O within 1.3.", "film's_making": "The film is modelled by 7 cubic, periodic and stoichiometric cells of 174 atoms, with no surface and no hydrogen of their own. A learned potential cooled each from a melt, at 30 K/ps from 1,900 to 700 K, at no pressure. Most compositions were cooled more slowly, but those like this one then tend to crystallise. 1 more of this film's cells was dropped for beginning to crystallise. r²SCAN relaxed the cells to zero pressure, though a cube keeps a shear stress of about 1 GPa, and aged them: it put a vacancy (neutral, and +2) or a proton at each O, or a hydride beside each metal atom, relaxed, undid that and relaxed again, and kept any form that was over 0.04 eV lower with no O–O or metal–metal bond. A wider search can still find lower ones. A sputtered or ALD film isn't made so, and its structure may differ.", "known_errors": "Against PySCF's r²SCAN with all electrons in 11 small molecules, the gradients at In, Ga and Zn were on average 10 to 12% too small with the usual potentials, and 2 to 4% with semicore ones, which free the next s and p shells. With either they were about 4% too small at O, and 3% too large at H. In four cells of amorphous InGaZnO₄, semicore potentials raised In's by 10%, Ga's by 9% and Zn's by 4%. No value here is corrected for that. In five defects' cells with the usual potentials, a cutoff of 600 eV or four k-points moved an element's in r²SCAN by under 1% on average. No larger cell was tried, and no second code has repeated a film.", "lab_check": "Against seven measured couplings of Zn, Ga and O in crystalline oxides and hydroxides, r²SCAN's median miss was 20%, which misses our bar of 15%, LAK's 20% and HSE06's 18%. r²SCAN's were 20 to 26% too small at three Ga, 43% at the one Zn, and up to 17% too large at three O. With semicore potentials, which we tried afterwards, its median miss was 18%. We found none at In or H, or in a film.", "series": "Quadrupole couplings: single H atoms in oxygen vacancies in amorphous In–Zn oxide (In:Zn = 5:1)", "cell": {"name": "cell 6, site 133", "atoms_with_no_defect": "In60 Zn12 O102", "side_Å": 13.24, "film's_density_g/cm³": 6.63}, "charge": "+1", "hydrogen_is": "H on metal", "metals_about_the_vacant_site_in_the_perfect_film": "In3Zn", "atoms_within_4_Å_of_the_defect_or_described_below,_by_their_numbers_in_this_cell,_xyz_in_Å": "the vacant site: -0.18 0.05 -0.43; H 173: 0.00 0.00 0.00; In 31: -1.82 -0.66 -0.19; Zn 63: -0.12 1.48 1.18; O 96: -1.20 0.47 -2.07; In 16: 0.95 1.01 -1.79; In 40: 1.11 -1.49 0.89; O 118: 2.33 -0.45 -0.63; O 133: 1.30 0.11 2.14; O 73: 0.20 2.60 -0.50; O 167: -1.97 0.68 1.56; O 170: -1.09 -1.90 1.48; O 75: -1.65 -2.23 -1.64; O 124: 1.14 -0.66 -3.11; In 30: -1.00 -1.11 -3.55; Zn 67: -1.58 -0.78 3.00; O 164: 0.73 -3.48 0.13; O 87: -3.80 -0.56 -0.87; O 144: 0.42 2.53 2.73; O 154: 2.86 2.47 0.53; In 12: -3.35 1.07 -2.43; In 49: -0.21 -3.66 -1.83; In 46: 2.91 -1.62 -2.27", "about_this_form": ["The film doesn't go back once this defect is undone, so its changes include a lasting rearrangement."], "nuclei": [{"nucleus": "²H of atom 173", "is": "an H on metal", "neighbours_(and_how_many_O_each_metal_has)": "Zn at 1.89 Å (4 O), In at 1.94 Å (5 O), In at 2.06 Å (6 O), In at 2.26 Å (5 O); nearest O at 2.43 and 2.45 Å", "C_Q_MHz": {"r²SCAN": 0.014, "LAK": 0.014, "HSE06": -0.014}, "η": {"r²SCAN": 0.97, "LAK": 0.98, "HSE06": 0.93}}, {"nucleus": "¹⁷O of atom 118", "is": "the most changed O within 4 Å", "neighbours_(and_how_many_O_each_metal_has)": "In at 2.10 Å (5 O), In at 2.22 Å (6 O), In at 2.28 Å (6 O), In at 2.31 Å (5 O)", "from_the_defect_Å": 2.45, "in_the_perfect_film": "In at 2.05 Å (5 O), In at 2.14 Å (6 O), In at 2.18 Å (6 O)", "moved_from_there_Å": 0.25, "in_the_perfect_film_in_r²SCAN": {"C_Q_MHz": 1.89, "η": 0.78}, "C_Q_MHz": {"r²SCAN": 1.24, "LAK": 1.09, "HSE06": 1.42}, "η": {"r²SCAN": 0.9, "LAK": 0.97, "HSE06": 0.81}}, {"nucleus": "⁶⁷Zn of atom 63", "is": "the nearest metal to an H on metal", "neighbours": "O at 1.95, 2.05, 2.05 and 2.19 Å; H at 1.89 Å; nearest metal In at 3.06 Å", "from_the_defect_Å": 1.89, "in_the_perfect_film": "O at 1.98, 2.02, 2.11, 2.12 and 2.36 Å; nearest metal In at 3.11 Å", "moved_from_there_Å": 0.18, "in_the_perfect_film_in_r²SCAN": {"C_Q_MHz": -24.4, "η": 0.88}, "C_Q_MHz": {"r²SCAN": 15.0, "LAK": 15.4, "HSE06": 15.4}, "η": {"r²SCAN": 0.8, "LAK": 0.8, "HSE06": 0.82}}], "other_atoms_within_4_Å": {"columns": "the atom (and its neighbours), its distance from the defect in Å, C_Q in MHz in the perfect film in r²SCAN, the same here in r²SCAN, LAK and HSE06, and η here in r²SCAN", "rows": ["In 31 (5 O and 1 H, was 5 O) 1.80 211 -165 -163 -176 0.87", "O 96 (In4) 1.97 1.54 2.50 2.40 2.62 0.86", "In 16 (5 O and 1 H, was 6 O) 2.01 235 289 287 303 0.11", "In 40 (6 O and 1 H, was 6 O) 2.06 -175 -225 -226 -237 0.96", "O 133 (In2Zn2) 2.50 3.21 -2.99 -2.80 -3.22 0.93", "O 73 (In3Zn) 2.58 3.03 3.05 2.85 3.16 0.50", "O 167 (In2Zn2) 2.60 -1.73 -2.44 -2.20 -2.64 0.20", "O 170 (In3Zn) 2.64 1.98 1.68 1.52 1.82 0.50", "O 75 (In4) 2.97 -2.17 -2.73 -2.53 -2.94 0.52", "O 124 (In4) 3.08 -2.09 1.90 1.77 2.01 0.94", "In 30 (6 O, was 7 O) 3.42 -272 -143 -142 -151 0.75", "Zn 67 (4 O) 3.48 -20.8 -23.5 -23.9 -24.4 0.46", "O 164 (In4) 3.56 0.91 -1.19 -1.14 -1.27 0.25", "O 87 (In4) 3.69 -3.34 2.80 2.63 2.90 0.55", "O 144 (In2Zn2) 3.75 2.42 1.98 1.80 2.15 0.74", "O 154 (In3) 3.81 5.57 5.38 5.03 5.66 0.29", "In 12 (6 O, was 5 O) 3.88 327 -255 -254 -268 0.53", "In 49 (5 O) 3.97 150 212 212 223 0.08", "In 46 (5 O) 3.97 -226 -191 -188 -203 0.85"]}, "run_times": ["r²SCAN ground state, with core levels and field gradients, in VASP, 2 runs (174 atoms): 699 to 717 s each on 16 vCPUs (AMD EPYC).", "LAK ground state, with core levels and field gradients, in VASP (174 atoms): 652 s on 16 vCPUs (AMD EPYC).", "HSE06 ground state, with core levels and field gradients, in VASP (174 atoms): 2,319 s on 16 vCPUs (Intel Xeon)."]}